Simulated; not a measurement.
{"formula": "Sr3Co2O6", "space_group": "C2/c", "property": "band gap and magnetic moments under pressure", "method": {"name": "r²SCAN+U (U = 2.3 eV on Co), from cells of slightly less and more volume with the shape and atoms relaxed, at 0 K", "program": "dft", "known_error": "In our tests of r²SCAN on nine mostly stiff crystals without moments, the gap's dE/d ln V was on average 1.0 eV from the measured one and its dE/dP 7 meV per GPa, though a soft crystal's error per GPa can be many times that, and those tests say nothing of a magnet's slopes."}, "notes": ["The remaining notes are on the crystal's structure and ground state.", "In our tests on oxides, the gap in r²SCAN with a U missed measured ones by 0.5 eV on average, and was about as often too wide as too narrow.", "r²SCAN+U can choose the wrong magnetic order, or give one to a crystal that really has none.", "With a U, an order of the d orbitals can distort a crystal far more than it really does."], "caution": "Some of these results are doubtful; see the notes after them.", "structure": {"cell": {"a": 9.001, "b": 9.531, "c": 6.512, "beta": 95.2}, "sites": [["Sr", "4e", 0, 0.1171, 0.25], ["Sr", "8f", 0.1872, 0.4331, 0.3802], ["Co", "4c", 0.25, 0.25, 0], ["Co", "4e", 0, 0.7448, 0.25], ["O", "8f", 0.0609, 0.3431, 0.0254], ["O", "8f", 0.1255, 0.0937, 0.9061], ["O", "8f", 0.2225, 0.3124, 0.7173]], "relaxed_in": "r²SCAN+U (U = 2.3 eV on Co)", "starting_structure": "a calculated one from the Materials Project"}, "values": {"gap_slope_with_pressure_meV_per_GPa": null, "gap_slope_with_log_volume_eV": null, "least_direct_gap_slope_with_log_volume_eV": null, "log_moment_slope_with_log_volume": null, "hydrostatic_bulk_modulus_GPa": null}, "ground_state": {"method": "r²SCAN+U", "program": "dft", "energy_above_hull_meV_per_atom": 0, "band_gap_eV": 1.6, "magnetic_order": "antiferromagnetic", "kind_of_order_is_decided_in_this_method": false}, "notes_on_the_results": {"notes": ["Under pressure the cell's shape doesn't follow smoothly, so the numbers that follow may be far off, and don't count as results. With 2% less and more volume (steps of 0.02 in ln V), and the shape and atoms relaxed, in the same magnetic order, the pressure changes by +3.65 and −2.94 GPa, which is a bulk modulus of 165 GPa. Each 1% of volume changes a by 0.19%, b by 0.34% and c by 0.46%, and the angles too. The r²SCAN+U gap changes by −26 meV when squeezed and by −37 meV when stretched. Those make no single slope. The squeezed side alone gives a dE/d ln V of 1.31 eV and the stretched side −1.83, and neither counts as a result. The least direct gap changes by −13 meV when squeezed and by −32 meV when stretched. Those make no single slope. The squeezed side alone gives a dE/d ln V of 0.67 eV and the stretched side −1.61, and neither counts as a result. The integral of the spin density's size, which is 0.38 μB per atom, changes by −0.37% when squeezed and by +0.70% when stretched, so d ln m/d ln V is 0.27.", "Its elastic constants didn't settle whether the structure is mechanically stable, and these results are for it with its symmetry kept.", "The remaining notes are on the crystal's structure and ground state.", "The crystal's relaxation began in space group R-3c with 22 atoms in the primitive cell, and didn't keep that symmetry."]}, "run_times": {"this_property": ["r²SCAN+U relaxation in a fixed cell, 11 runs (44 atoms, 72 k-points, spin-polarised): from 98 s (2 steps) to 7.9 min (12 steps) on 16 vCPUs (AMD EPYC), summing to 49 min.", "r²SCAN+U single point with band energies, 3 runs (44 atoms, 72 k-points, spin-polarised): from 76 s to 90 s (both of those: bands at 36 k-points) on 16 vCPUs (AMD EPYC), summing to 4.2 min.", "Together these used 14 vCPU-hours."]}}